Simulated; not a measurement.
{"formula": "Cs5BrCl4", "space_group": "I4/m", "property": "effective masses", "method": {"name": "r²SCAN+rVV10 without spin–orbit coupling or phonons, as the bare bands' conductivity masses, averaged over each edge's carriers at 300 K", "program": "The DFT code and BoltzTraP2 26.3.1", "known_error": "In our tests against HSE06 with spin–orbit coupling, r²SCAN's mean masses were 8% off for the electrons of 12 semiconductors and 13% off for the holes of nine, which were mostly too light."}, "notes": ["A carrier's mass is the harmonic mean over directions.", "The distance to the next band is the least at one k-point, among the states within 0.1 eV of the edge.", "Values are capped at 50 mₑ. A heavier mass is only rough, and the interpolation's noise can make it far too light.", "Coordinates of k are in the reciprocal axes of the conventional cell.", "The remaining notes are on the crystal's structure and ground state.", "The gap of a halide in r²SCAN+rVV10 is typically 25 to 35% too narrow, by our tests."], "values": {"electron_mass_mₑ": 0.41, "electron_density_of_states_mass_mₑ": 0.41, "effective_density_of_conduction_states_at_300_K_per_cm3": 6.5e+18, "conduction_bottom_at": "Γ", "distance_to_the_next_conduction_band_eV": 0.91, "hole_mass_mₑ": 1.7, "hole_masses_by_direction_mₑ": {"in the ab plane": "over 50", "along c": 0.58}, "hole_density_of_states_mass_mₑ": 7.8, "effective_density_of_valence_states_at_300_K_per_cm3": 5.5e+20, "valence_top_at": "zone-boundary point k = (1, 0, 0)", "distance_to_the_next_valence_band_eV": 0.09}, "structure": {"cell": {"a": 11.039, "c": 6.992}, "sites": [["Cs", "2a", 0, 0, 0], ["Cs", "8h", 0.1924, 0.3969, 0], ["Br", "2b", 0, 0, 0.5], ["Cl", "8h", 0.1033, 0.7, 0]], "relaxed_in": "r²SCAN+rVV10", "starting_structure": "a calculated one from the Alexandria database"}, "ground_state": {"method": "r²SCAN+rVV10", "program": "dft", "energy_above_hull_meV_per_atom": 42, "magnetic_order": "none"}, "notes_on_the_results": {"notes": ["The valence band comes within 0.02 eV of its top at Γ too.", "Holes, whose edge lies at the zone-boundary point k = (1, 0, 0): 2100 mₑ in the ab plane and 0.58 along c, with a harmonic mean of 1.73. Their band comes within 0.02 eV of that edge at Γ, where the gap counts as direct. Their density-of-states mass, with all bands and valleys, is 7.80 mₑ. At the edge's own wavevector, the next band lies 0.18 eV lower. Among the states within 0.1 eV of the edge, that vertical distance falls to about 0.09 eV."]}, "run_times": {"this_property": ["r²SCAN+rVV10 single point with band energies, 3 runs (10 atoms, 24 k-points): from 9 s (bands at 1 k-point) to 20 s (bands at 28 k-points) on 4 vCPUs (Intel Xeon), summing to 39 s.", "r²SCAN+rVV10 single point with band energies, 4 runs (10 atoms, 24 k-points): from 8 s (bands at 152 k-points) to 34 s (bands at 320 k-points) on 16 vCPUs, summing to 72 s.", "BoltzTraP2, band interpolation and Boltzmann transport (10 atoms, 12 bands, 404 irreducible k-points): 18 s on 4 vCPUs (AMD EPYC).", "Together these used 23 vCPU-minutes."]}}